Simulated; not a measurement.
{"formula": "ScMgPt", "space_group": "Pnma", "property": "relaxed structure and formation energy", "method": {"name": "r²SCAN", "program": "our DFT code", "known_error": "On alloys and other crystals with few anions or none in our tests, it missed measured formation enthalpies by 0.05 eV per atom and volumes by 1.5% on average. Its competing phases and elements may have used any of our builds. Put on one zero, their energies agreed within 0.13 meV per atom in nine of ten, but about one magnetic run in fifty ended in another state."}, "notes": ["A learned potential took the relaxation's first steps, and DFT finished it. No distortion of lower symmetry was looked for, except any that an order of spins or orbitals brings, so the crystal may be unstable against one.", "The values with spin–orbit coupling rest on a further run, with no atom moved. All the others leave it out. In our tests on six compounds, our DFT code and VASP differed by 0.01 eV per atom on average in the coupling's effect on the formation energy.", "The hull is built from a list of measured and predicted phases of these elements, in the same method. Most of those were relaxed by a learned potential and then loosely by DFT, which in a few left the potential's cell as it was.", "In our tests the cohesive energies of 22 transition metals missed by 0.4 eV per atom on average, and a compound carries its elements' errors in proportion.", "The states at the Fermi level are averaged over about 0.1 eV.", "The formation energy is relative to hcp Sc (ferromagnetic in r²SCAN, unlike the real metal; the moments lower that metal by about 40 meV per Sc atom), hcp Mg and fcc Pt."], "values": {"formation_energy_eV_per_atom": -0.952, "energy_above_hull_meV_per_atom": 0, "cohesive_energy_eV_per_atom": 4.76, "band_gap_eV": 0.0, "states_at_fermi_level_per_eV_per_atom": 0.48, "unenhanced_sommerfeld_coefficient_mJ_per_K2_per_mol_of_atoms": 1.12, "density_g_per_cm3": 7.73, "volume_Å3_per_atom": 18.94, "magnetic_order": "none", "formation_energy_with_spin_orbit_eV_per_atom": -0.939, "band_gap_with_spin_orbit_eV": 0.0, "states_at_fermi_level_with_spin_orbit_per_eV_per_atom": 0.5, "dimensions_of_bonding": 3, "is_polar": false, "nearest_neighbours_Å": {"Mg–Pt": 2.68, "Sc–Pt": 2.77}, "neighbours": {"Sc": "5 Pt (2 at 2.77, 1 at 2.79 and 2 at 3.07 Å), 6 Mg at 3.13 to 3.31 Å and 4 Sc (2 at 3.52 and 2 at 3.58 Å)", "Mg": "4 Pt (1 at 2.68, 2 at 2.70 and 1 at 2.73 Å), 2 Mg at 2.94 Å and 6 Sc at 3.13 to 3.31 Å [distorted cuboctahedron]", "Pt": "4 Mg (1 at 2.68, 2 at 2.70 and 1 at 2.73 Å) and 5 Sc (2 at 2.77, 1 at 2.79 and 2 at 3.07 Å)"}, "shortest_distances_of_other_pairs_Å": {"Pt–Pt": 3.92}, "lowest_mixture_of_other_formulas": [{"formula": "Sc3Mg2Pt3", "space_group": "P6_3/mcm", "share_of_atoms": 0.533, "formation_energy_eV_per_atom": -1.045, "structure_is_from": "Alexandria"}, {"formula": "Mg3Pt", "space_group": "P6_3cm", "share_of_atoms": 0.267, "formation_energy_eV_per_atom": -0.62, "structure_is_from": "the Materials Project"}, {"formula": "Sc2Pt", "space_group": "Pnma", "share_of_atoms": 0.2, "formation_energy_eV_per_atom": -1.047, "structure_is_from": "the Materials Project"}], "energy_above_that_mixture_meV_per_atom": -20}, "structure": {"cell": {"a": 6.659, "b": 4.12, "c": 8.285}, "sites": [["Sc", "4c", 0.035, 0.25, 0.1702], ["Mg", "4c", 0.1384, 0.25, 0.5604], ["Pt", "4c", 0.2367, 0.25, 0.8746]], "relaxed_in": "r²SCAN", "before_relaxation": {"source": "a calculated one from the Alexandria database", "space_group": "Pnma", "cell": {"a": 6.743, "b": 4.074, "c": 8.384}, "sites": [["Sc", "4c", 0.0378, 0.25, 0.171], ["Mg", "4c", 0.1385, 0.25, 0.561], ["Pt", "4c", 0.2373, 0.25, 0.8726]]}}, "notes_on_the_results": {"notes": ["Another structure of this formula, one built by analogy with a form of ScPtZn, in space group Cmcm, lies 9 meV per atom above the crystal.", "The relaxed crystal is itself among the listed phases, one from our own calculations.", "No lower state came from starting with parallel or opposed spins."]}, "run_times": {"relaxation_and_ground_state": ["The learned potential PET-MAD, first guess at the structure, which DFT may not use (12 atoms): 14 s on 4 vCPUs (Intel Xeon).", "Our DFT code, r²SCAN single point, 8 runs (12 atoms): from 14 s (144 k-points, light settings) to 40 s (144 k-points, spin-polarised, light settings) on 4 vCPUs (Intel Xeon), summing to 3.8 min.", "Our DFT code, r²SCAN single point, 3 runs (spin-polarised, light settings): from 10 s (12 atoms, 144 k-points) to 40 s (24 atoms, 72 k-points) on 16 vCPUs (Intel Xeon), summing to 82 s.", "Our DFT code, r²SCAN relaxation, 2 runs (12 atoms): 33 s (360 k-points, 5 steps) and 35 s (200 k-points, 7 steps) on 16 vCPUs (Intel Xeon).", "Our DFT code, r²SCAN single point with band energies (12 atoms, 200 k-points, bands at 198 k-points): 18 s on 16 vCPUs (Intel Xeon).", "Our DFT code, r²SCAN single point with density of states (12 atoms, 108 k-points, 864-point k-mesh for the density of states): 11 s on 16 vCPUs (Intel Xeon).", "Our DFT code, r²SCAN+SOC single point with density of states (12 atoms, 108 k-points, 864-point k-mesh for the density of states): 65 s on 16 vCPUs (Intel Xeon).", "Together these used 81 vCPU-minutes."]}}